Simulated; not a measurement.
{"material": "amorphous SiO₂/largely crystalline HfO₂ with an oxide layer of 75% Mg and 25% La", "family": "dipole layers between amorphous silica and largely crystalline hafnia", "design": {"dopant": "La", "codopant": "Mg", "share": 75}, "added_cations_1e14_per_cm2": {"La": 1.81, "Mg": 5.44}, "method": "Learned potentials made this structure. NEP89 quenched the two films, and PET-MAD relaxed them, and then, with every mass set to 25 u, melted the middle of the stack at 5000 K, held it at 3200 K for 4.5 ps, cooled it to 1400 K in 9 ps and then to 100 K, and relaxed it. r²SCAN at 500 eV (PAW, Γ point, dipole correction) then relaxed it for up to 12 steps, towards 0.12 eV/Å. Atoms tagged 0 stayed where the potentials put them, and those tagged 2 moved as one body. The undoped stacks' and crystalline oxides' values were calculated beforehand in the DFT code, with the same PAW files. A threshold shift is the vacuum step of a blank, which is the same stack with a layer of HfO₂, less this stack's.", "check_against_measurements": "This method missed its check: for six elements, differences between mean shifts were 0.32 V off, where 0.25 was allowed and predicting no change gives 0.44. That supports a large change's direction, and not its size. The other quantities are unchecked.", "limits": "There is no silicon channel, gate metal or fixed charge, and the layer was put at the interface by hand. The potentials have no explicit long-range electrostatics. PET-MAD's energies favour large dipoles more than r²SCAN's do, so it probably exaggerates differences between layers. The slab's free faces can set its gap. The melt's height is fixed by an assumed volume for each oxide, which the added thickness mostly repeats.", "note": "This is one small glass. Its step scatters from glass to glass by 0.6 to 1.2 V, depending on the layer, so only the mean of many is a prediction. A state's shares are as the DFT code divides it among the atoms, and another division would give other shares.", "zero_of_the_shifts": "The blank only adds HfO₂ to HfO₂, which should shift nothing, yet its vacuum step lies 0.26 ± 0.05 V from that of the stack with no layer, for an unknown cause. So the zero of these shifts is unsure by about that much, and those from the blank were mostly more negative than the measured ones.", "threshold_shift_of_all_cells_V": {"mean": -0.414, "standard_error": 0.083, "cells": 127, "mean_from_the_stack_with_no_layer": -0.152}, "r2SCAN": {"vacuum_step_hafnia_less_silica_eV": -0.957, "slab_gap_eV": 4.043, "highest_filled_state_shares": {"O": 0.93, "Si": 0.0, "Hf": 0.06, "Mg": 0.0, "La": 0.01}, "lowest_empty_state_shares": {"O": 0.5, "Si": 0.04, "Hf": 0.2, "Mg": 0.07, "La": 0.19}, "threshold_shift_V": 0.21, "largest_force_left_eV_per_angstrom": 0.108, "dopants": {"La": {"effective_coordination_number": 5.93, "oxygen_bond_angstrom": 2.443, "share_of_its_oxygens_on_Si": 0.27, "share_of_its_oxygens_on_Hf": 0.82}, "Mg": {"effective_coordination_number": 3.98, "oxygen_bond_angstrom": 1.993, "share_of_its_oxygens_on_Si": 0.55, "share_of_its_oxygens_on_Hf": 0.5}}, "Si_O_Si_bridges": 41, "oxygens_on_one_Si": 14, "O_O_bonds": 0}, "structure_from_the_learned_potentials": {"cell_angstrom": [10.5, 10.5, 28.0], "elements": "O Si Si O Si Si O O O O O O O O Si Si O Si O O Si O Si O O O O O O O O O Si Si Si Si O Si O O O O O O O O O Si Si Si O O Si O Si Si Si O O Si O Si O O O O O O O O Si O O O O Hf O Hf Hf O O Hf O O Hf O O O O O O O O O Hf O O O O Hf Hf O Hf Hf Hf O O Hf O Hf O O Hf Hf Hf O Hf O Hf Hf O Hf O O O O O O O O O O O O Hf O O Hf O O Hf Hf O O Mg O Mg O O La Mg La Mg O Mg O O O O Mg O", "tags": "00111101010010011110101010000111100000111001111110000100010111100000100121211221211121122222111212121221122221222221121211111112212111122221121211111111111111111", "positions_angstrom": [[3.792, 8.636, 7.49], [7.759, 6.128, 5.757], [9.89, 1.215, 9.267], [10.33, 0.717, 13.889], [0.004, 8.733, 8.847], [3.168, 10.351, 11.694], [2.529, 9.743, 5.56], [4.143, 5.024, 9.671], [0.84, 8.974, 7.364], [9.518, 7.403, 8.759], [9.82, 1.981, 7.892], [0.315, 0.647, 5.872], [0.652, 8.541, 10.285], [5.934, 2.507, 5.466], [5.158, 8.145, 8.231], [4.713, 2.285, 12.948], [6.298, 2.058, 13.373], [3.156, 1.271, 8.934], [8.524, 3.098, 14.318], [5.305, 6.587, 7.848], [1.001, 10.019, 13.854], [7.894, 6.068, 7.368], [5.124, 8.092, 11.375], [7.062, 10.428, 5.42], [6.555, 3.107, 9.444], [6.581, 5.103, 5.308], [7.075, 1.338, 7.618], [5.059, 8.904, 5.183], [7.426, 7.683, 5.348], [4.942, 8.189, 9.79], [3.906, 8.945, 12.012], [6.294, 0.546, 10.034], [7.952, 3.457, 10.186], [0.003, 4.905, 5.895], [1.467, 10.311, 6.645], [2.9, 5.617, 5.69], [6.392, 8.9, 7.488], [5.436, 4.038, 5.774], [4.765, 3.296, 11.647], [6.874, 9.301, 13.939], [7.796, 3.714, 11.782], [0.161, 3.307, 5.742], [8.515, 2.015, 5.569], [5.134, 6.677, 12.134], [8.772, 2.009, 10.195], [2.791, 4.717, 11.849], [2.927, 2.72, 9.721], [7.329, 3.429, 13.31], [6.098, 1.601, 8.882], [7.073, 1.446, 6.0], [10.377, 5.223, 7.494], [4.625, 1.343, 8.198], [3.629, 8.592, 5.854], [8.714, 4.78, 9.528], [6.535, 8.962, 5.849], [9.963, 1.967, 6.272], [4.356, 5.309, 8.113], [9.376, 3.121, 17.24], [9.2, 5.596, 5.174], [3.519, 3.904, 10.659], [3.199, 0.162, 10.124], [7.769, 8.876, 12.669], [0.625, 1.197, 10.221], [1.372, 5.433, 5.222], [4.016, 4.548, 5.102], [2.956, 5.472, 7.315], [5.168, 4.098, 7.389], [2.117, 0.875, 7.719], [9.679, 8.536, 17.338], [3.246, 7.139, 5.282], [9.157, 5.873, 8.347], [9.41, 10.088, 8.976], [4.425, 7.49, 22.898], [2.637, 0.247, 17.456], [0.927, 10.304, 22.853], [6.167, 2.188, 18.937], [6.587, 6.02, 16.867], [0.927, 3.685, 21.363], [4.427, 8.936, 21.376], [9.699, 5.64, 17.197], [6.179, 5.1, 20.881], [2.606, 6.771, 19.088], [0.807, 5.936, 19.112], [8.46, 7.456, 12.946], [4.426, 3.684, 21.365], [3.939, 3.102, 14.126], [7.928, 0.612, 15.833], [6.179, 10.349, 20.891], [0.926, 5.05, 22.838], [7.924, 10.304, 22.852], [7.929, 5.051, 22.838], [2.677, 5.098, 20.882], [7.893, 6.197, 19.02], [6.365, 4.673, 13.734], [2.844, 1.711, 18.998], [7.924, 2.246, 22.894], [2.023, 10.367, 15.008], [7.924, 7.491, 22.896], [4.423, 3.309, 19.336], [6.176, 6.346, 22.468], [9.619, 1.847, 15.533], [4.424, 2.244, 22.896], [0.927, 8.938, 21.378], [0.834, 4.37, 17.403], [4.358, 5.136, 13.169], [2.677, 2.57, 21.08], [9.677, 7.823, 21.086], [7.926, 8.937, 21.376], [9.675, 10.35, 20.896], [8.17, 9.872, 17.458], [6.176, 7.823, 21.085], [2.676, 10.351, 20.893], [9.676, 6.345, 22.468], [9.675, 1.103, 22.477], [2.676, 6.346, 22.468], [0.958, 0.931, 19.287], [9.727, 7.157, 18.795], [0.926, 2.246, 22.892], [9.735, 1.874, 18.918], [6.176, 1.099, 22.474], [4.714, 0.873, 18.783], [2.877, 1.465, 15.814], [9.992, 0.615, 17.234], [0.948, 2.793, 15.753], [1.135, 8.398, 19.184], [6.385, 3.308, 17.298], [7.844, 0.916, 18.736], [9.675, 2.571, 21.082], [4.43, 10.302, 22.85], [2.871, 2.871, 17.327], [4.427, 5.05, 22.838], [6.322, 8.798, 17.092], [2.358, 5.712, 17.243], [0.819, 3.375, 19.133], [6.157, 7.432, 18.684], [9.677, 5.098, 20.88], [6.174, 2.571, 21.081], [7.925, 3.685, 21.363], [2.677, 7.824, 21.086], [4.544, 6.122, 18.697], [7.949, 4.65, 17.71], [2.676, 1.101, 22.475], [7.98, 3.41, 19.34], [0.926, 7.49, 22.897], [7.72, 9.88, 10.128], [7.884, 8.683, 19.246], [6.337, 0.493, 14.801], [6.653, 8.703, 11.44], [4.412, 6.106, 14.836], [6.651, 6.997, 14.818], [4.542, 9.92, 17.534], [4.451, 4.683, 16.903], [0.894, 9.888, 17.923], [4.054, 0.895, 12.587], [10.286, 0.764, 11.888], [0.491, 8.555, 13.665], [4.7, 0.721, 15.798], [8.843, 9.818, 11.848], [4.388, 8.559, 19.139], [10.27, 8.05, 11.992], [1.684, 10.448, 12.363]]}, "structure_after_r2SCAN": {"cell_angstrom": [10.5, 10.5, 28.0], "elements": "O Si Si O Si Si O O O O O O O O Si Si O Si O O Si O Si O O O O O O O O O Si Si Si Si O Si O O O O O O O O O Si Si Si O O Si O Si Si Si O O Si O Si O O O O O O O O Si O O O O Hf O Hf Hf O O Hf O O Hf O O O O O O O O O Hf O O O O Hf Hf O Hf Hf Hf O O Hf O Hf O O Hf Hf Hf O Hf O Hf Hf O Hf O O O O O O O O O O O O Hf O O Hf O O Hf Hf O O Mg O Mg O O La Mg La Mg O Mg O O O O Mg O", "tags": "00111101010010011110101010000111100000111001111110000100010111100000100121211221211121122222111212121221122221222221121211111112212111122221121211111111111111111", "positions_angstrom": [[3.792, 8.636, 7.49], [7.759, 6.128, 5.757], [9.962, 1.206, 9.254], [10.659, 0.58, 13.825], [0.047, 8.71, 8.836], [3.44, 10.335, 11.66], [2.529, 9.743, 5.56], [4.162, 5.024, 9.671], [0.84, 8.974, 7.364], [9.535, 7.399, 8.767], [9.82, 1.981, 7.892], [0.315, 0.647, 5.872], [0.775, 8.511, 10.228], [5.934, 2.507, 5.466], [5.158, 8.145, 8.231], [5.016, 2.293, 12.889], [6.612, 2.047, 13.252], [3.168, 1.257, 8.952], [8.879, 3.066, 14.189], [5.305, 6.587, 7.848], [1.323, 9.885, 13.826], [7.894, 6.068, 7.368], [5.371, 8.074, 11.34], [7.062, 10.428, 5.42], [6.608, 3.1, 9.433], [6.581, 5.103, 5.308], [7.075, 1.338, 7.618], [5.059, 8.904, 5.183], [7.426, 7.683, 5.348], [5.001, 8.179, 9.792], [4.251, 8.994, 12.051], [6.283, 0.558, 10.047], [8.03, 3.424, 10.143], [0.003, 4.905, 5.895], [1.467, 10.311, 6.645], [2.9, 5.617, 5.69], [6.392, 8.9, 7.488], [5.436, 4.038, 5.774], [4.989, 3.336, 11.614], [7.166, 9.295, 13.779], [7.996, 3.75, 11.722], [0.161, 3.307, 5.742], [8.515, 2.015, 5.569], [5.399, 6.662, 12.093], [8.806, 1.95, 10.156], [2.996, 4.702, 11.945], [3.029, 2.685, 9.816], [7.629, 3.422, 13.258], [6.099, 1.606, 8.882], [7.073, 1.446, 6.0], [10.377, 5.223, 7.494], [4.625, 1.343, 8.198], [3.629, 8.592, 5.854], [8.753, 4.756, 9.486], [6.535, 8.962, 5.849], [9.963, 1.967, 6.272], [4.356, 5.309, 8.113], [10.016, 3.124, 17.053], [9.2, 5.596, 5.174], [3.654, 3.894, 10.71], [3.309, 0.1, 10.088], [8.039, 8.84, 12.514], [0.744, 1.204, 10.148], [1.372, 5.433, 5.222], [4.016, 4.548, 5.102], [2.956, 5.472, 7.315], [5.168, 4.098, 7.389], [2.117, 0.875, 7.719], [10.326, 8.533, 17.143], [3.246, 7.139, 5.282], [9.157, 5.873, 8.347], [9.496, 10.086, 8.958], [5.106, 7.499, 22.676], [3.26, 0.197, 17.295], [1.609, 10.313, 22.631], [6.852, 2.144, 18.746], [7.196, 5.985, 16.71], [1.608, 3.693, 21.141], [5.109, 8.945, 21.154], [10.362, 5.634, 17.017], [6.86, 5.108, 20.66], [3.266, 6.76, 18.886], [1.479, 5.928, 18.912], [8.734, 7.429, 12.812], [5.107, 3.692, 21.143], [4.306, 3.091, 14.119], [8.41, 0.602, 15.705], [6.86, 10.358, 20.67], [1.607, 5.058, 22.616], [8.606, 10.312, 22.631], [8.61, 5.06, 22.616], [3.358, 5.107, 20.66], [8.563, 6.196, 18.829], [6.662, 4.643, 13.734], [3.512, 1.646, 18.803], [8.605, 2.255, 22.672], [2.352, 10.246, 14.971], [8.605, 7.499, 22.675], [5.086, 3.268, 19.101], [6.857, 6.355, 22.246], [10.087, 1.845, 15.384], [5.106, 2.253, 22.674], [1.608, 8.946, 21.156], [1.485, 4.335, 17.208], [4.65, 5.14, 13.173], [3.358, 2.578, 20.859], [10.358, 7.832, 20.865], [8.608, 8.946, 21.155], [10.356, 10.358, 20.675], [8.792, 9.846, 17.283], [6.857, 7.832, 20.863], [3.357, 10.359, 20.672], [10.357, 6.353, 22.246], [10.356, 1.111, 22.255], [3.357, 6.354, 22.246], [1.604, 0.918, 19.061], [10.404, 7.142, 18.588], [1.608, 2.255, 22.671], [10.391, 1.86, 18.735], [6.857, 1.107, 22.253], [5.403, 0.844, 18.505], [3.31, 1.4, 15.617], [10.572, 0.601, 17.028], [1.488, 2.699, 15.488], [1.794, 8.395, 18.97], [7.076, 3.258, 17.106], [8.51, 0.897, 18.574], [10.357, 2.58, 20.861], [5.112, 10.311, 22.628], [3.408, 2.809, 17.128], [5.109, 5.058, 22.617], [6.94, 8.742, 16.867], [3.016, 5.641, 17.07], [1.449, 3.379, 18.941], [6.802, 7.398, 18.5], [10.358, 5.107, 20.659], [6.856, 2.579, 20.86], [8.606, 3.694, 21.142], [3.358, 7.833, 20.864], [5.194, 6.096, 18.528], [8.607, 4.656, 17.52], [3.358, 1.109, 22.254], [8.652, 3.412, 19.132], [1.608, 7.499, 22.675], [7.821, 10.022, 10.104], [8.521, 8.684, 19.03], [6.826, 0.5, 14.658], [6.917, 8.642, 11.289], [4.782, 6.137, 14.801], [6.983, 7.065, 14.74], [5.141, 9.881, 17.29], [5.086, 4.551, 16.794], [1.506, 9.857, 17.668], [4.228, 0.976, 12.512], [10.613, 0.609, 11.844], [0.818, 8.419, 13.604], [5.143, 0.652, 15.518], [9.062, 9.84, 11.746], [5.063, 8.553, 18.932], [10.536, 7.916, 11.953], [1.959, 10.329, 12.316]]}, "run_times": ["melt and quench of 2 cells with the learned potential PET-MAD, 64 runs (161 atoms): 1,964 to 5,217 s each on 4 vCPUs (AMD EPYC, Intel Xeon).", "r²SCAN relaxation, 127 runs (161 atoms): 102 to 968 s each on 16 vCPUs (AMD EPYC, Intel Xeon).", "HSE06 single point, 4 runs (161 atoms): 380 to 702 s each on 16 vCPUs (AMD EPYC, Intel Xeon)."]}